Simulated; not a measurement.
{"formula": "Zr2Ti2N3", "space_group": "C2/m", "property": "optical response and colour of a metal", "method": {"name": "r²SCAN", "program": "dft", "known_error": "In our tests on 21 metals, its reflectance near 633 nm missed the measured one by 4 percentage points in the median, but by 19 to 28 in copper, TiN and AuAl₂, and in an earlier test by 38 in VN."}, "notes": ["The spectrum is that of independent particles, without local fields or spin–orbit coupling. The free electrons' damping isn't calculated, but taken as 0.1 eV. The transitions between bands are smeared by 0.1 eV, and their lifetimes, which would smooth peaks and dips, are left out.", "A reflectance is a flat surface's at normal incidence, and the colour is that of its mirror reflection in daylight. They and ε are means over polarisations. The film is free-standing and has that mean ε, and the sunlight is AM1.5G. The sphere is far smaller than the wavelength, and a value for a range is a mean over photon energy. The dip is the lowest clear local minimum from 390 to 750 nm, and its place is only rough.", "The lowest plasmon is taken as the first energy at which ε₁ rises through zero with an ε₂ under 2, or under 5 if that zero is sharp. The strongest peak of energy loss can lie far higher. Over 8 eV ε₁ often grazes zero, so the plasmon can be many eV wide, and another zero could have counted. Its energy hasn't been tested against measurement."], "values": {"unscreened_plasma_energy_of_free_electrons_eV": 3.7, "least_unscreened_plasma_energy_over_polarisations_eV": 3.31, "polarisation_of_plasmon_and_onset": "in the direction in which the crystal conducts best", "lowest_plasmon_eV": 15.14, "interband_onset_eV": null, "reflectance_percent": {"450 nm": 54, "550 nm": 54, "633 nm": 51, "650 nm": 51}, "permittivity_at_633_nm": {"ε1": 2.6, "ε2": 19}, "dip_in_reflectance": {"wavelength_nm": 650, "reflectance_percent": 51}, "interband_ε2": {"0.5 eV": 68, "0.75 eV": 41, "1 eV": 29, "1.25 eV": 23, "1.5 eV": 19, "2 eV": 19, "3 eV": 12, "5 eV": 5.8}, "colour_CIELAB": {"L*": 78, "a*": -2, "b*": -1, "C*": 2}, "sunlight_absorbed_by_an_opaque_piece_percent": 43, "daylight_through_a_10_nm_film_percent": 23, "width_of_hyperbolic_range_eV": 0.0, "absorption_of_a_small_sphere_in_water_um2_per_um3": {"400 to 700 nm": 16, "700 to 1350 nm": 6.3}, "mean_interband_ε2_from_800_to_2500_nm": 33}, "structure": {"cell": {"a": 10.708, "b": 3.157, "c": 5.309, "beta": 106.19}, "sites": [["Zr", "4i", 0.3843, 0, 0.1552], ["Ti", "4i", 0.1437, 0, 0.3518], ["N", "2a", 0, 0, 0], ["N", "4i", 0.2485, 0, 0.7461]], "relaxed_in": "r²SCAN", "starting_structure": "a calculated one from the Alexandria database"}, "ground_state": {"method": "r²SCAN", "program": "dft", "energy_above_hull_meV_per_atom": 0, "magnetic_order": "none"}, "notes_on_the_results": {"notes": ["The free electrons' plasma energy is 3.70 eV (4.0 along b, 3.7 at 31° from a and 3.3 at 14° from c). The plasmon is given for light polarised in the direction in which the crystal conducts best. That polarisation's ε₁ first rises through zero at 1.21 eV, but with an ε₂ of 20 that is too damped to count as a plasmon. The lowest zero that is sharp, or has little loss, is the plasmon at 15.14 eV.", "For light polarised in the direction in which the crystal conducts best, the ε₂ of the transitions between bands is already over 1 at 0.3 eV, the lowest energy that is looked at, so no onset is given. A clear window, in which it stays under 1 just above the plasmon, is looked for only where the plasmon lies under 5 eV.", "At 633 nm, by axis, ε is −0.64 + 21i at 16° from c, 1.8 + 16i at 33° from a and 6.7 + 20i along b. Depending on the polarisation, the reflectance runs from 48 to 55%, a contrast of 7 points.", "Between 0.5 and 5 eV, a small sphere of it in water absorbs with its most prominent peak at 3.80 eV, where its cross-section for each volume is 63 μm² per μm³ and ε is −1.4 + 4.2i for the polarisation that absorbs most. The sphere's plasmon needs ε₁ near −3.5 and a small ε₂.", "From 7.09 eV to 8 eV, the highest that is looked at, ε₁ is negative for one polarisation and positive for another, and that is the widest of several such stretches. But to count as hyperbolic it has to be larger in size than ε₂ in both, and no such range is 0.05 eV wide. Within that stretch it comes nearest at 7.52 eV, where ε is −0.96 + 6.3i at 47° from a and 1.2 + 5.7i along b."]}, "run_times": {"this_property": ["r²SCAN single point with independent-particle optics (7 atoms, 768 k-points, 49 empty bands): 40 min on 4 vCPUs (AMD EPYC)."]}}